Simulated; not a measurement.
{"formula": "SrRhGa4", "space_group": "Pmma", "property": "electron–phonon coupling and superconductivity", "method": {"name": "Harmonic phonons and their coupling to the electrons by linear response in r²SCAN, without spin–orbit coupling, and then the isotropic Eliashberg equations, with an assumed μ* of 0.13, the conventional value (arXiv:cond-mat/9604124), which we take at the phonons' root mean square energy", "program": "dft", "known_error": "In our tests on 39 superconductors it gave 0.3 to 5.5 times the measured transition temperature, and typically 1.3 times, on 20 its λ was typically 1.5 times the value inferred from experiment, and a few metals that hardly superconduct, or don't, got transitions of up to 12 K."}, "notes": ["The mesh of phonons stands for a supercell 11 Å wide. The electrons' smearing of 0.4 eV, with which the phonons were calculated, can hide a weak charge-density wave. For the sums over the Fermi surface, the phonons and their coupling were interpolated onto a much denser mesh.", "With an eighth of the points on the mesh for the Fermi surface, λ comes out within 1%, and the transition within 0.1 K. The full mesh's density of states is within 3% of the converged one. The phonons' own mesh wasn't refined. At q = (0.5, 0, 0), q = (0.5, 0, 0.5), q = (0.5, 0.5, 0) and q = (0.5, 0.5, 0.5) in the reciprocal axes of the cell that is given, where a distortion would double the primitive cell, the phonons are merely interpolated, so an instability there could be missed.", "Our own script gets the gap at 0 K, which is Δ and not 2Δ, from the isotropic transition by Mitrović's fit, the coherence length from that gap, and the penetration depth from λ and the plasma energy, as means over directions for a crystal without defects."], "caution": "Some of these results are doubtful; see the notes after them.", "values": {"electron_phonon_coupling_lambda": 0.45, "lambda_by_the_element_that_moves": {"Sr": 0.08, "Rh": 0.06, "Ga": 0.31}, "three_lowest_branches_share_of_lambda_percent": 19, "most_strongly_coupled_share_of_the_zone_that_gives_half_of_lambda_percent": 40, "superconducting_temperature_K": 0.44, "superconducting_temperature_at_other_mu_star_K": {"0.10": 0.87, "0.16": 0.19}, "superconducting_temperature_anisotropic_K": 0.48, "superconducting_temperature_by_mcmillans_formula_K": 0.52, "superconducting_temperature_by_allen_and_dynes_formula_K": 0.53, "superconducting_gap_meV": 0.067, "london_penetration_depth_nm": 59, "coherence_length_nm": 1500, "sommerfeld_coefficient_with_phonon_enhancement_mJ_per_K2_per_mol_of_formula_units": 5.3, "states_of_both_spins_at_fermi_level_per_eV_per_atom": 0.26, "plasma_energy_eV": 4.0, "root_mean_square_fermi_speed_1e6_m_per_s": 0.68, "coupling_weighted_logarithmic_mean_phonon_energy_meV": 11, "coupling_weighted_root_mean_square_phonon_energy_meV": 14, "lambda_times_mean_square_phonon_energy_meV2": 88, "phonon_energy_below_which_half_of_lambda_lies_meV": 12, "highest_phonon_energy_meV": 41}, "structure": {"cell": {"a": 7.859, "b": 4.089, "c": 7.232}, "sites": [["Sr", "2e", 0.25, 0, 0.3871], ["Rh", "2e", 0.25, 0, 0.8183], ["Ga", "2a", 0, 0, 0], ["Ga", "2f", 0.25, 0.5, 0.0558], ["Ga", "4j", 0.0658, 0.5, 0.7077]], "relaxed_in": "r²SCAN", "starting_structure": "a calculated one from the Alexandria database"}, "ground_state": {"method": "r²SCAN", "program": "dft", "energy_above_hull_meV_per_atom": 41, "magnetic_order": "none"}, "notes_on_the_results": {"notes": ["The anisotropic transition temperature is from equations that let the gap vary over the Fermi surface, and follow the density of states away from the Fermi level. At a quarter of that temperature, the middle 90% of the states at the Fermi level have gaps of 0.052 to 0.091 meV, a spread of 55% of their mean. With a transition under 1 K, that spread is unsure, and isn't among the values."]}, "run_times": {"this_property": ["r²SCAN single point, 2 runs (12 atoms): 11 s (54 k-points) and 29 s (360 k-points) on 4 vCPUs (Intel Xeon).", "r²SCAN relaxation, 2 runs (12 atoms): 12 s (168 k-points, 4 steps) and 18 s (360 k-points, 5 steps) on 16 vCPUs (Intel Xeon).", "r²SCAN DFPT electron–phonon coupling with its ground state, Boltzmann resistivity and Eliashberg equations (12 atoms, 216 k-points, 8-point q-mesh, 4,096-point fine k- and q-mesh): 1.8 h on 60 vCPUs (Intel Xeon).", "Together these used 110 vCPU-hours."]}}